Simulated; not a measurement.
{"formula": "GaAl3N4", "space_group": "Pm", "property": "Seebeck coefficient against doping and temperature", "of": {"carriers": "electrons"}, "method": {"name": "Boltzmann equation at a constant relaxation time, on HSE06's bands with spin–orbit coupling, as our own script fitted them to its levels and r²SCAN's", "program": "The DFT code and BoltzTraP2 26.3.1"}, "notes": ["BoltzTraP2 interpolated the bands from 280 k-points that symmetry leaves distinct, and misses further points near the edges by about 1 meV.", "Each mass is that of one parabolic band with as many electrons and the same conductivity or Seebeck coefficient.", "The values without an axis are for grains of all orientations side by side. In so low a symmetry the axes are the conductivity's principal ones, which are found anew at each doping and temperature.", "While one sign of carrier conducts, the coefficient depends on how the relaxation time changes with energy, and not on its length. The second set of values has scattering in proportion to the density of states, which in doped crystals missed measurements by more, nearly always falling short, and sometimes had the wrong sign.", "The highest power factor is sought among the dopings of 10¹⁷ to 10²¹ per cm³ that give the coefficient the carriers' own sign, and leave the Fermi level within 0.5 eV of the gap.", "Doping only moves the Fermi level in the static crystal's bands, which is crude at 10²¹ per cm³. Phonon drag and polarons are left out, and whether the crystal can be so doped or so heated isn't calculated.", "The remaining notes are on the crystal's structure and ground state.", "The gap in r²SCAN is typically 20 to 30% too narrow, by our tests."], "caution": "Some of these results are doubtful; see the notes after them.", "values": {"net_doping_per_cm3": [1e+18, 1e+19, 1e+20, 1e+21], "seebeck_coefficient_microvolt_per_K": {"300 K": [-334, -152, -41, null], "600 K": [-424, -232, -80, null], "900 K": [-477, -283, -114, null]}, "seebeck_coefficient_with_scattering_by_density_of_states_microvolt_per_K": {"300 K": [-284, -113, -23, null], "600 K": [-374, -185, -48, null], "900 K": [-425, -232, -73, null]}, "seebeck_coefficient_by_axis_microvolt_per_K": {"best conducting": {"300 K": [-334, -152, -41, null], "600 K": [-424, -232, -80, null], "900 K": [-478, -283, -114, null]}, "second": {"300 K": [-333, -152, -42, null], "600 K": [-424, -232, -81, null], "900 K": [-478, -283, -115, null]}, "third": {"300 K": [-333, -152, -41, null], "600 K": [-423, -231, -80, null], "900 K": [-477, -282, -113, null]}}, "conductivity_over_relaxation_time_1e18_per_ohm_m_s": {"300 K": [0.096, 0.95, 8.6, null], "600 K": [0.093, 0.92, 8.5, null], "900 K": [0.089, 0.89, 8.3, null]}, "conductivity_over_relaxation_time_by_axis_1e18_per_ohm_m_s": {"best conducting": {"300 K": [0.098, 0.96, 8.8, null], "600 K": [0.094, 0.93, 8.6, null], "900 K": [0.091, 0.9, 8.4, null]}, "second": {"300 K": [0.097, 0.96, 8.7, null], "600 K": [0.094, 0.93, 8.6, null], "900 K": [0.091, 0.9, 8.4, null]}, "third": {"300 K": [0.093, 0.92, 8.3, null], "600 K": [0.09, 0.89, 8.2, null], "900 K": [0.086, 0.86, 8.0, null]}}, "fermi_level_above_the_conduction_band_bottom_eV": {"300 K": [-0.03, 0.05, 0.26, null], "600 K": [-0.12, 0.01, 0.25, null], "900 K": [-0.24, -0.05, 0.23, null]}, "conductivity_mass_in_electron_masses": {"300 K": [0.29, 0.3, 0.33, null], "600 K": [0.3, 0.31, 0.33, null], "900 K": [0.32, 0.32, 0.34, null]}, "seebeck_mass_in_electron_masses": {"300 K": [0.29, 0.29, 0.3, null], "600 K": [0.29, 0.29, 0.3, null], "900 K": [0.29, 0.3, 0.3, null]}, "highest_power_factor_over_relaxation_time_1e10_W_per_m_K2_s": {"300 K": 2.2, "600 K": 6.1, "900 K": 11}, "doping_at_that_power_factor_per_cm3": {"300 K": 1e+19, "600 K": 4e+19, "900 K": 7e+19}, "seebeck_coefficient_at_that_power_factor_microvolt_per_K": {"300 K": -131, "600 K": -136, "900 K": -135}, "gap_of_these_bands_eV": 4.92}, "structure": {"cell": {"a": 5.038, "b": 3.125, "c": 5.411, "beta": 90.04}, "sites": [["Ga", "1a", 0, 0, 0], ["Al", "1a", 0.4985, 0, 0.3346], ["Al", "1b", 0.4988, 0.5, 0.8313], ["Al", "1b", 0.9992, 0.5, 0.4989], ["N", "1a", 0.3888, 0, 0.9999], ["N", "1a", 0.8761, 0, 0.3403], ["N", "1b", 0.3768, 0.5, 0.4991], ["N", "1b", 0.8741, 0.5, 0.8255]], "relaxed_in": "r²SCAN", "starting_structure": "a calculated one from the Materials Project"}, "ground_state": {"method": "r²SCAN", "program": "dft", "energy_above_hull_meV_per_atom": 4, "magnetic_order": "none"}, "notes_on_the_results": {"notes": ["The bands are r²SCAN's, corrected by a fit to HSE06's own levels at 73 k-points. Near the edges the fit misses a point that is left out of it by about 1 meV, on average.", "The bands have a gap of 4.92 eV, against a gap of 4.14 eV in r²SCAN with spin–orbit coupling.", "Within 0.3 eV of their bottom, the conduction bands have minima at Γ (one valley).", "A null Seebeck coefficient at one doping is where the Fermi level would lie over 0.5 eV beyond the gap, which wasn't calculated."], "on_the_method": {"known_error": "In our only tests with gaps over 1 eV in r²SCAN, on three oxides and TiCoSb, whose gaps reach 2.2 eV, it fell short of all 14 measured coefficients, typically by a third."}}, "run_times": {"this_property": ["r²SCAN+SOC single point with band energies, 4 runs (8 atoms, 108 k-points): from 6 s (bands at 25 k-points) to 15 s (bands at 128 k-points) on 16 vCPUs (AMD EPYC), summing to 39 s.", "Gaussian-process model of a hybrid's correction to the bands, 3 runs: 2 to 3 s each on 4 vCPUs (AMD EPYC), summing to 8 s.", "HSE06+SOC single point with band energies, 2 runs (8 atoms, 72 k-points, light settings): 42 s (bands at 20 k-points) and 49 s (bands at 28 k-points) on 16 vCPUs (AMD EPYC).", "BoltzTraP2, band interpolation and Boltzmann transport (8 atoms, 14 bands, 280 irreducible k-points): 14 s on 4 vCPUs (AMD EPYC).", "BoltzTraP2, band interpolation and search for valleys (8 atoms, 14 bands, 280 irreducible k-points): 6 s on 4 vCPUs (AMD EPYC).", "Together these used 37 vCPU-minutes."]}}